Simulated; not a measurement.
{"fragment": "NH2", "formula": "H2N", "face": "Ru(10-15)", "about": "Part of a network of reactions for the thermal atomic layer deposition of Ru on itself. The slab was cut from the crystal at rev-vdW-DF2's lattice (a = 2.711, c = 4.276 Å), and is 7.2 Å thick, with its lowest 50% of atoms held. It has narrow (0001) terraces, between steps of both close-packed sorts. In rev-vdW-DF2's tests of this slab with Cl, CO and an adatom, a finer k-mesh than the energies' moved an energy of adsorption by up to 0.01 eV (0.6%), a wider cell (where the site was the same) by 0.01 eV (0.6%), and more held layers by 0.13 eV (7.0%), where the percentages are of those energies' mean size.", "method": "Plane-wave PAW DFT. rev-vdW-DF2 made the structures and vibrations, from starts that learned potentials proposed, and r²SCAN+rVV10, optB88-vdW and RPBE are single points on those structures. optB88-vdW is close kin to rev-vdW-DF2, so their agreement shows little, and RPBE has no dispersion, so it binds large fragments too weakly. A star marks what is adsorbed. Each fragment is alone in its cell on a clean face, where a film that grows is crowded and rough. Energies are electronic, with no zero-point energy unless they say so. The slab is Ru80, with its lowest 40 atoms held, in a cell of 1.35 nm² by 22.5 Å, with a dipole correction. Its k-mesh is 2×2 shifted for structures and 3×3 for energies, which are extrapolated from a Gaussian smearing of 0.2 eV. Each energy had a search for lower electronic states. rev-vdW-DF2's also tested for a magnet, and the other methods have spin only where it found one. Free molecules and solids were relaxed in rev-vdW-DF2 too, in cells and meshes of their own, and each method has one cutoff for them and the slab. Atoms count as bonded within 1.22 times the sum of their covalent radii plus 0.1 Å, and hollows of different stacking aren't told apart. Wavenumbers are with the slab held still, so by the reduced mass the stretch of a bond to one of its atoms is too low, by up to about half where that atom is much the lighter.", "search": "The learned potential PET-MAD relaxed 32 starts, which were made by docking it at random sites. It then tried 16 changes to the lowest. Another learned potential relaxed 96 more starts. DFT relaxed 2 of the proposed structures.", "known_errors": ["Against 9 binding energies of H, O and small molecules on Ru, Rh and Ir, derived from measurements, the mean absolute error was 0.33 eV (29% of the mean size) in rev-vdW-DF2, 0.49 (43%) in r²SCAN+rVV10, 0.33 (29%) in optB88-vdW and 0.29 (25%) in RPBE. In rev-vdW-DF2, all of them were too strong. RPBE's error is mostly that of NH₃ and two alkanes, which it binds too weakly or not at all. In rev-vdW-DF2, 7 differences between them of over 0.2 eV (0.61 on average) were 25% off, and 100% had the right sign. So rev-vdW-DF2 missed our pass mark (0.2 eV and 25%, with differences under 50% off and 85% right in sign). Trends between faces are barely tested. No measured case had a halogen, a precursor or a large ligand, or was on Mo or a compound.", "A random 75 early fragments were searched again, about three times as hard and from another seed. In rev-vdW-DF2 that found a state over 0.1 eV lower (3% of a mean formation energy) in 6 of them, by at most 0.8 eV. The larger ones among them had had about 50 to 65 starts on PET-MAD, where later ones have 112."], "formation_energy_eV": {"reaction": "NH3(g) → NH2* + 0.5 H2(g)", "rev-vdW-DF2": -1.28, "r²SCAN+rVV10": -1.37, "optB88-vdW": -1.29, "RPBE": -0.83, "range": "0.54 eV, 45% of their mean size (0.09 eV without RPBE)", "signs": "agree"}, "in_rev-vdW-DF2": {"bonded": "N to 2 Ru", "bonds_to_the_slab_Å": {"N1–Ru(s)": [2.1, 2.1]}, "own_bonds_Å": {"N1–H2": 1.02, "N1–H3": 1.02}, "bader_charge_e": -0.34, "bader_charges_e": {"N1": -1.08, "H2": 0.37, "H3": 0.37}, "work_function_eV": {"clean": 4.87, "with_it": 4.59}, "d_band_centre_of_the_bonded_atoms_when_clean_eV": -1.32, "largest_move_of_a_slab_atom_Å": 0.08, "wavenumbers_cm-1": "85 289 491 594 652 693 1478 3358 3452", "poses_and_their_eV_above_it_on_the_structures_mesh": [["N to 2 Ru", 0.0], ["N to 2 Ru", 0.1]], "structure_Å": "N1 0.00 0.00 1.51; H2 0.68 0.07 2.28; H3 -0.94 -0.10 1.90; Ru(s) 0.49 -1.26 -0.10; Ru(s) 0.20 1.33 -0.10"}, "run_times": ["a search for a fragment's poses with the learned potential PET-MAD (83 atoms): 108 s on 16 vCPUs (Intel Xeon).", "relaxations with a learned potential, and not DFT (83 atoms): 10 s on one shared H100.", "rev-vdW-DF2 relaxation of a slab, 3 runs (80 to 83 atoms): 45 to 250 s each on 16 vCPUs (AMD EPYC, Intel Xeon).", "rev-vdW-DF2 single point on a slab, with a search for lower electronic states, 3 runs (80 to 83 atoms): 29 to 1,299 s each on 16 vCPUs (AMD EPYC, Intel Xeon).", "r²SCAN+rVV10 single point on a slab, with a search for lower electronic states, 2 runs (80 to 83 atoms): 156 to 212 s each on 16 vCPUs (AMD EPYC).", "optB88-vdW single point on a slab, with a search for lower electronic states, 2 runs (80 to 83 atoms): 51 to 54 s each on 16 vCPUs (AMD EPYC).", "RPBE single point on a slab, with a search for lower electronic states, 2 runs (80 to 83 atoms): 37 to 45 s each on 16 vCPUs (AMD EPYC).", "rev-vdW-DF2 force constants of an adsorbate by finite differences in the DFT code (83 atoms): 342 s on 16 vCPUs (AMD EPYC)."]}